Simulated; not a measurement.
{"formula": "LiGdO2", "space_group": "Pnma", "property": "band gap", "method": {"name": "HSE06, without phonons or spin–orbit coupling", "program": "dft"}, "notes": ["HSE06's band edges were sought on its k-mesh, at points where the ground state's bands lie at or near their edges, and where its own levels pointed to a narrower gap. So a place that symmetry doesn't fix is usually taken from those bands, and is only rough.", "HSE06 with spin–orbit coupling isn't set up here for magnets.", "Coordinates of k are in the reciprocal axes of the conventional cell.", "The remaining notes are on the crystal's structure and ground state.", "r²SCAN can choose the wrong magnetic order, or give one to a crystal that really has none."], "values": {"band_gap_eV": 5.96, "gap_type": "indirect, but nearly direct", "valence_top_at": "near k = (0, 0.08, 0.22)", "conduction_bottom_at": "Γ", "least_direct_gap_eV": 5.97, "least_direct_gap_at": "Γ", "band_gap_with_spin_orbit_eV": null}, "structure": {"cell": {"a": 11.358, "b": 3.429, "c": 5.306}, "sites": [["Li", "4c", 0.0646, 0.25, 0.096], ["Gd", "4c", 0.3595, 0.25, 0.045], ["O", "4c", 0.0269, 0.25, 0.7448], ["O", "4c", 0.2019, 0.25, 0.2994]], "relaxed_in": "r²SCAN", "starting_structure": "a calculated one from the Materials Project"}, "ground_state": {"method": "r²SCAN", "program": "dft", "energy_above_hull_meV_per_atom": 0, "band_gap_eV": 4.67, "magnetic_order": "antiferromagnetic"}, "notes_on_the_results": {"on_the_method": {"known_error": "In our tests on crystals other than halides to which it gave 4 to 6 eV, HSE06 missed 14 measured band gaps by 0.4 eV on average, nearly always too narrow, and 28 edges of absorption by as much, either way."}}, "run_times": {"this_property": ["HSE06 single point with band energies (16 atoms, 24 k-points, bands at 7 k-points, spin-polarised): 62 s on 16 vCPUs (AMD EPYC)."]}}